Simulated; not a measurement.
{"step": "Mo((CH3)3CN)2(N(CH3)2)2* → Mo((CH3)3CN)2(CH3NCH2)(N(CH3)2)* + H*", "covered_by": "(CH3)3CN*, 3 in the cell, or 1.8 a nm²", "face": "Mo(321)", "about": "Part of a network of reactions for the thermal atomic layer deposition of Mo on itself. The slab was cut from the crystal at rev-vdW-DF2's lattice (a = 3.149 Å), and is 8.2 Å thick, with its lowest 45% of atoms held. It has narrow (110) terraces, between close-packed steps. In rev-vdW-DF2's tests of this slab with Cl, CO and an adatom, a finer k-mesh than the energies' moved an energy of adsorption by up to 0.02 eV (0.9%), a wider cell (where the site was the same) by 0.010 eV (0.5%), and more held layers by 0.007 eV (0.4%), where the percentages are of those energies' mean size.", "method": "Plane-wave PAW DFT in our DFT code. rev-vdW-DF2 made the structures and vibrations, from starts that learned potentials proposed, and r²SCAN+rVV10, optB88-vdW and RPBE are single points on those structures. optB88-vdW is close kin to rev-vdW-DF2, so their agreement shows little. RPBE has no dispersion, so it binds large fragments too weakly, to the slab and to each other. A star marks what is adsorbed. Energies are electronic, with no zero-point energy unless they say so. PET-MAD ran with D3 dispersion. The slab is Mo99, with its lowest 45 atoms held, in a cell of 1.67 nm² by 30 Å, with a dipole correction. Its k-mesh is 2×2 shifted for structures and 2×2 shifted for energies, which are extrapolated from a Gaussian smearing of 0.2 eV. Each energy had a search for lower electronic states. rev-vdW-DF2's also tested for a magnet, and the other methods have spin only where it found one. In a bond or a structure the slab's atoms are marked (s) and the layer's (l), and z is from the slab's highest atom under the layer alone. Atoms count as bonded within 1.22 times the sum of their covalent radii plus 0.1 Å, and hollows of different stacking aren't told apart. Wavenumbers are with the slab held still, so by the reduced mass the stretch of a bond to one of its atoms is too low, by up to about half where that atom is much the lighter. The layer is held still too, so the stretch of a heavy atom's bond to one of its light atoms can be several times too low. The layer's copies are spectators, and whatever the equation names is added to them. Every structure has that same count, which stay whole on the slab but are arranged anew, and its energy is taken against the layer alone, as its own search arranged it, which needn't be the lowest way. What is added can squeeze the spectators into the rest of a small cell, which can cost more than on a wide face at this coverage. Only a metal atom that is added, bare or in a complex, may bond to spectators, and not if one of its ligands is their like. Any other bond to one counts as another species, and so as another step. Whether such a layer would form, or last at a process's temperature, isn't tested here. Each reactant and product is at its lowest found, in a cell of its own with the whole layer. But Mo((CH3)3CN)2(N(CH3)2)2* was sought by landing the free molecule, so a lower form may lie behind a barrier. A path may pass through such a form, and the values still count from the given one.", "the_layer_alone_in_rev-vdW-DF2": {"copies_by_their_bonds": {"N to 3 Mo": 3}}, "search": "The learned potential PET-MAD began 18 scans and 40 guesses with the bonds half made, tried tops in 64 further arrangements of the spectators, and refined the lowest. DFT tried 3 of its lowest paths, and a lower one may exist. Moves between sites, of the spectators too, are taken to be faster than the step.", "known_errors": ["Against 15 barriers of small molecules on Ru, Rh, Ir and NiAl, derived from measurements (three are those of functionals that match molecular beams, one of them RPBE), the mean absolute error was 0.41 eV (46% of the mean size) in rev-vdW-DF2, 0.50 (55%) in r²SCAN+rVV10, 0.35 (39%) in optB88-vdW and 0.16 (18%) in RPBE. On average rev-vdW-DF2 put the 7 from the gas 0.56 eV (77%) too low, the 5 splittings on the surface 0.29 eV (31%) too low and the 3 recombinations 0.28 eV (22%) too high. In rev-vdW-DF2, 29 differences between them of over 0.2 eV (0.87 on average) were 58% off, and 86% had the right sign. So rev-vdW-DF2 missed our pass mark (0.2 eV and 25%, with differences under 50% off and 85% right in sign). RPBE met it. Trends between faces are barely tested. No measured case had a halogen, a precursor or a large ligand, or was on Mo or a silicide.", "In all 26 whole reactions that were checked against tabulated enthalpies (of metal halides, carbonyls and RuO₄), all four methods put the way from the gaseous precursor to the film too far uphill, by a mean 1.6 to 1.9 eV a molecule (47% to 57% of the mean size). Their spread doesn't show this error, and how it's shared among the steps is unknown.", "That check is of clean faces. Among spectators only two values were checked, water's binding among O on Ru and CO's barrier to burning among O on Rh (with 0.44 of a layer, against the measured 0.5), and the mean absolute error was 0.18 eV (20% of the mean size) in rev-vdW-DF2, 0.33 (37%) in r²SCAN+rVV10, 0.18 (21%) in optB88-vdW and 0.27 (30%) in RPBE. These are too few for a pass.", "A lower arrangement may exist. A fragment that is no step's reactant has seldom had such a start.", "Of 161 random states and tops on covered faces, a search twice as long from another seed found one lower by over 0.1 eV for 29 (18%), by 1.12 eV at most, and only a higher one for 25. It found one for 1 of the 2 that had none.", "In 14 random cases with no spin in the narrower cells, VASP's r²SCAN+rVV10 gave the saddles' heights over their two ends within 0.008 eV of this program's on average (1.0% of their mean size), and 0.04 eV at worst."], "outcome": "The top is a saddle that was converged on DFT's forces, with a negative curvature along its mode. DFT relaxations from its two sides gave the structures before and after it. Those could stop at 0.05 eV/Å, so either may be a shelf and no true minimum.", "top_above_the_reactants_eV": {"covered": {"rev-vdW-DF2": 0.62, "r²SCAN+rVV10": 0.44, "optB88-vdW": 0.8, "RPBE": 2.06, "range": "1.62 eV, 165% of their mean size (0.36 eV without RPBE)"}, "clean": {"rev-vdW-DF2": 0.54, "r²SCAN+rVV10": 0.57, "optB88-vdW": 0.64, "RPBE": 0.61}}, "top_above_the_free_molecule_eV": {"covered": {"rev-vdW-DF2": -3.03, "r²SCAN+rVV10": -3.76, "optB88-vdW": -3.13, "RPBE": 2.41, "range": "6.17 eV, 200% of their mean size (0.73 eV without RPBE)", "signs": "differ, but only by RPBE's"}, "clean": {"rev-vdW-DF2": -4.43, "r²SCAN+rVV10": -5.14, "optB88-vdW": -4.33, "RPBE": -0.12}}, "rise_of_the_top_from_the_clean_face_eV": {"rev-vdW-DF2": 1.4, "r²SCAN+rVV10": 1.38, "optB88-vdW": 1.2, "RPBE": 2.53, "range": "1.33 eV, 82% of their mean size (0.20 eV without RPBE)", "signs": "agree"}, "entrance": "PET-MAD pressed the molecule through the layer onto the slab and lifted it off in several ways, and DFT relaxed only the highest point of the lowest one or two, with the height of its centre held and springs that keep its bonds from stretching far, which can raise it. A point whose layer then moved by over 0.8 Å is passed over, so the easiest way in may be lower. It lay 5.7 Å from the slab, and at -0.24 eV against the free molecule in rev-vdW-DF2. So no clear barrier over the gas was seen, but the potential may hide one further in. The layer moved by up to 0.3 Å in that relaxation, so a point further in may lie higher.", "rates": {"about": "By transition-state theory, at kT/h over the highest in free energy of the top and the two sides, with no tunnelling, diffusion or count of equivalent paths. Where two fragments meet, a constant is per site, and is to be multiplied by both coverages. The adsorbate's atoms vibrate harmonically on a rigid slab, with imaginary modes and those under 50 cm⁻¹ raised to that, which understates the entropy of what is loosely bound. They leave out the layer's own vibrations and the entropy of its arrangements. The products apart have no energy here, so no rise to them is counted.", "°C": [200, 300, 400], "forward": {"rev-vdW-DF2_zero_point_change_to_the_top_eV": -0.27, "rev-vdW-DF2_prefactor_over_the_top_at_300_°C_per_s": "8.6e+11", "log10_rate_constant_per_s": {"rev-vdW-DF2": [8.2, 8.9, 9.4], "r²SCAN+rVV10": [10.1, 10.4, 10.7], "optB88-vdW": [6.3, 7.3, 8.0], "RPBE": [-7.2, -3.8, -1.4], "range": [17.3, 14.2, 12.1], "range_without_RPBE": [3.8, 3.1, 2.7]}}, "from_the_gas": {"about": "Of an ideal gas that is trapped at every collision, and then either leaves or takes this step, on 15 sites a nm². It assumes a free way to where the path begins, which may be a ready hole in the layer, so the real chance may be orders of magnitude lower.", "collisions_per_site_and_s_at_10_Pa": [4500.0, 4100.0, 3700.0], "log10_chance_per_collision_if_the_way_in_is_free": {"rev-vdW-DF2": [0.0, 0.0, 0.0], "r²SCAN+rVV10": [0.0, 0.0, 0.0], "optB88-vdW": [0.0, 0.0, 0.0], "RPBE": [-35.7, -31.6, -28.6], "range": [35.7, 31.6, 28.6], "range_without_RPBE": [0.0, 0.0, 0.0]}}}, "in_rev-vdW-DF2": {"apart": {"Mo((CH3)3CN)2(N(CH3)2)2*": "Mo to 3 Mo; N to 1 Mo (×3)"}, "along_the_path": {"before": {"eV_against_the_top_on_the_structures_mesh": -0.48, "parting_C44–H46_Å": 1.11, "bonded": "Mo to 4 Mo; N to 2 Mo; N to 1 Mo (×2); H to 1 Mo"}, "top": {"eV_against_the_top_on_the_structures_mesh": 0.0, "parting_C44–H46_Å": 1.53, "bonded": "Mo to 4 Mo; N to 2 Mo; N to 1 Mo (×2); H to 1 Mo (×2); C to 1 Mo"}, "after": {"eV_against_the_top_on_the_structures_mesh": -1.21, "parting_C44–H46_Å": 2.92, "bonded": "Mo to 4 Mo; N to 2 Mo; N to 1 Mo (×2); C to 2 Mo; H to 3 Mo"}}, "at_the_top": {"bonds_to_the_slab_Å": {"Mo1–Mo(s)": [2.51, 2.73, 2.84, 3.45], "N15–Mo(s)": [2.11, 2.22], "N29–Mo(s)": [2.0], "H41–Mo(s)": [2.15], "N43–Mo(s)": [2.21], "C44–Mo(s)": [2.45], "H46–Mo(s)": [1.83]}, "own_bonds_Å": {"C2–C6": 1.53, "C6–C7": 1.52, "C6–C11": 1.53, "Mo1–N15": 2.08, "C6–N15": 1.49, "C16–C20": 1.53, "C20–C21": 1.53, "C20–C25": 1.54, "Mo1–N29": 1.99, "C20–N29": 1.47, "Mo1–N34": 2.05, "C30–N34": 1.43, "N34–C35": 1.45, "C39–H41": 1.15, "Mo1–N43": 2.27, "C39–N43": 1.44, "N43–C44": 1.43}, "bader_charge_e": -1.89, "bader_charges_e": {"Mo1": 1.29, "C2": -0.03, "C6": 0.35, "C7": 0.02, "C11": 0.02, "N15": -1.21, "C16": -0.07, "C20": 0.38, "C21": 0.0, "C25": -0.0, "N29": -1.14, "C30": 0.3, "N34": -1.07, "C35": 0.34, "C39": 0.3, "N43": -1.12, "C44": 0.16}, "work_function_eV": {"the_layer_alone": 3.72, "with_it": 3.21}, "wavenumbers_cm-1": "1044i 81 87 98 102 112 120 121 122 132 151 158 167 180 181 198 208 220 222 231 241 247 256 270 280 288 297 311 314 320 325 342 353 365 371 372 375 412 421 437 451 479 492 495 501 517 542 563 585 593 665 778 781 883 892 894 902 912 920 927 938 953 959 986 993 995 1012 1020 1029 1043 1052 1082 1110 1137 1144 1161 1170 1178 1191 1198 1199 1210 1215 1262 1311 1317 1327 1328 1335 1344 1357 1374 1381 1396 1397 1403 1405 1413 1416 1418 1420 1430 1434 1437 1439 1441 1446 1451 1456 1468 1474 1606 2368 2494 2509 2700 2786 2837 2839 2850 2869 2876 2930 2938 2941 2951 2956 2963 2968 2987 2990 2995 3002 3011 3031 3037 3044 3054 3064 3074 3094", "to_the_nearest_spectators_Å": ["H23–H(l) 1.91", "H8–H(l) 1.93", "H47–H(l) 1.96"], "structure_Å": "Mo1 0.00 0.00 1.69; C2 -4.00 1.80 2.52; H3 -4.00 2.60 1.76; H4 -4.50 0.92 2.05; H5 -4.63 2.11 3.36; C6 -2.57 1.48 2.95; C7 -1.92 2.75 3.48; H8 -1.81 3.48 2.68; H9 -0.94 2.52 3.91; H10 -2.55 3.18 4.27; C11 -2.57 0.48 4.12; H12 -1.57 0.43 4.56; H13 -2.88 -0.53 3.80; H14 -3.26 0.82 4.91; N15 -1.86 0.92 1.77; C16 -0.27 -4.19 2.21; H17 -0.60 -4.90 2.99; H18 0.82 -4.13 2.27; H19 -0.64 -4.58 1.21; C20 -0.95 -2.84 2.44; C21 -2.47 -3.09 2.47; H22 -2.76 -3.69 3.35; H23 -3.01 -2.14 2.48; H24 -2.77 -3.65 1.57; C25 -0.46 -2.34 3.82; H26 0.63 -2.29 3.84; H27 -0.78 -3.03 4.61; H28 -0.88 -1.35 4.06; N29 -0.67 -1.85 1.39; C30 1.17 2.77 2.65; H31 1.19 3.41 3.56; H32 2.19 2.94 2.18; H33 0.39 3.21 1.97; N34 0.88 1.39 2.92; C35 1.51 0.93 4.14; H36 1.26 -0.12 4.33; H37 1.16 1.52 5.02; H38 2.61 1.02 4.11; C39 2.45 -1.91 1.79; H40 1.69 -2.63 1.49; H41 3.48 -2.24 1.42; H42 2.56 -1.88 2.89; N43 2.14 -0.61 1.26; C44 3.26 0.27 1.40; H45 4.05 -0.14 2.06; H46 4.32 0.03 0.31; H47 2.99 1.26 1.75; Mo(s) -1.03 -1.44 -0.53; Mo(s) 1.32 -0.01 -0.70; Mo(s) -3.07 0.31 0.14; Mo(s) -0.76 1.70 0.00; Mo(s) 3.60 -3.80 -0.06; Mo(s) 3.64 1.35 -0.77; H(l) -4.57 -1.27 3.15; H(l) -1.20 4.98 1.61; H(l) 4.61 1.94 2.61"}}, "notes": ["In RPBE the reactant lies above the free molecule at this structure, so barriers and rates from that state mean little there."], "doubts": ["Some of these results are doubtful; see the notes after them."], "notes_on_the_results": {"doubts": ["On PET-MAD 6 of 56 starts of Mo((CH3)3CN)2(N(CH3)2)2* broke up, so it may split where it reaches the slab, as most of those starts put it in a ready hole in the layer. Its state is only the lowest that stayed whole.", "In rev-vdW-DF2 3 of 7 starts of Mo((CH3)3CN)2(N(CH3)2)2* on the clean face didn't stay as they were. The lowest of those became Mo((CH3)3CN)2(N(CH3)2)* + N(CH3)2*, 1.67 eV below the given state, which may be short-lived."]}, "run_times": ["a search for a fragment's layers with the learned potential PET-MAD (225 atoms): 6,111 s on 16 vCPUs (AMD EPYC).", "anneals by molecular dynamics, and relaxations with a learned potential, and not DFT (141 atoms): 109 s on one shared H100.", "relaxations with a learned potential, and not DFT (141 atoms): 2 s on one shared H100.", "rev-vdW-DF2 relaxation of a slab in our DFT code, 4 runs (141 atoms): 287 to 703 s each on 16 vCPUs (AMD EPYC).", "rev-vdW-DF2 single point on a slab in our DFT code, with a search for lower electronic states, 4 runs (141 to 188 atoms): 72 to 1,184 s each on 16 vCPUs (AMD EPYC, Intel Xeon).", "a search for a fragment's poses with the learned potential PET-MAD (146 atoms): 4,624 s on 16 vCPUs (Intel Xeon).", "a search for a step's saddles with the learned potential PET-MAD, 2 runs (146 to 188 atoms): 1,628 to 2,097 s each on 16 vCPUs (Intel Xeon).", "a search for a fragment's poses among spectators with the learned potential PET-MAD (188 atoms): 2,800 s on 16 vCPUs (AMD EPYC).", "rev-vdW-DF2 search for a saddle and its ends in our DFT code, with the learned potential PET-MAD choosing the steps (188 atoms): 2,608 s on 16 vCPUs (AMD EPYC).", "r²SCAN+rVV10 single point on a slab in our DFT code, with a search for lower electronic states, 2 runs (141 to 188 atoms): 506 to 655 s each on 16 vCPUs (Intel Xeon).", "optB88-vdW single point on a slab in our DFT code, with a search for lower electronic states, 2 runs (141 to 188 atoms): 93 to 137 s each on 16 vCPUs (AMD EPYC, Intel Xeon).", "RPBE single point on a slab in our DFT code, with a search for lower electronic states, 2 runs (141 to 188 atoms): 62 to 74 s each on 16 vCPUs (AMD EPYC).", "rev-vdW-DF2 force constants of an adsorbate by finite differences in our DFT code, 8 runs (188 atoms): 1,429 to 2,618 s each on 16 vCPUs (AMD EPYC, Intel Xeon)."]}